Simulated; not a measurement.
{"formula": "Y0.75Lu1.25O3", "space_group": "Ia-3", "property": "random alloy", "of": {"alloy": "(Y1-xLux)2O3", "x": 0.625}, "method": {"name": "r²SCAN on a special quasirandom cell of 120 atoms, at 0 K and without the entropy of mixing; the gap is HSE06's without spin–orbit coupling, self-consistent on one k-point, plus what a dense mesh adds in the end members, and with degenerate band edges averaged", "program": "The DFT code, and icet 4.0 for the arrangement", "known_error": "In our tests on crystals other than halides to which it gave 4 to 6 eV, HSE06 missed 14 measured band gaps by 0.4 eV on average, nearly always too narrow, and 28 edges of absorption by as much, either way; in 15 alloys, mostly of tetrahedral semiconductors, its bowing was 0.2 eV off on average."}, "notes": ["The distances are means over each shared site's 6 nearest atoms.", "Y is spread evenly over 2 kinds of site, though real atoms may prefer one.", "The formation energy is relative to hcp Lu (ferromagnetic in r²SCAN, unlike the real metal; the moments lower it by about 25 meV per atom), hcp Y (ferromagnetic in r²SCAN, unlike the real metal; the moments lower it by about 40 meV per atom) and O₂ molecules.", "Coordinates of k are in the reciprocal axes of the conventional cell."], "caution": "Some of these results are doubtful; see the notes after them.", "values": {"band_gap_eV": 5.46, "band_gap_with_spin_orbit_eV": 5.29, "gap_type": null, "valence_top_at": "near k = (0.53, 0, 0)", "conduction_bottom_at": "Γ", "least_direct_gap_eV": 5.46, "bowing_at_this_x_eV": 0.16, "bowing_with_spin_orbit_eV": 0.41, "end_members_gaps_in_this_structure_eV": {"Y2O3": 5.65, "Lu2O3": 5.36}, "mixing_energy_meV_per_atom": 2.7, "interaction_parameter_eV_per_shared_site": 0.029, "formation_energy_eV_per_atom": -3.862, "density_g_per_cm3": 7.76, "volume_Å3_per_atom": 14.27, "volume_above_vegards_law_percent": 0.0, "mean_nearest_neighbour_distances_Å": {"Y–O": 2.27, "Lu–O": 2.24}}, "structure": {"cell": {"a": 10.453}, "sites": [[{"Y": 0.375, "Lu": 0.625}, "8a", 0, 0, 0], [{"Y": 0.375, "Lu": 0.625}, "24d", 0.2828, 0, 0.25], ["O", "48e", 0.0979, 0.1415, 0.6299]], "relaxed_in": "r²SCAN", "starting_structure": "one between the relaxed Y2O3 and Lu2O3, both begun in the structure of Y2O3, which is a measured one from the Crystallography Open Database"}, "ground_state": {"method": "r²SCAN", "program": "dft", "energy_above_hull_meV_per_atom": 3}, "notes_on_the_results": {"notes": ["The direct and indirect gaps are too close to tell which is the smaller.", "The gap with spin–orbit coupling is HSE06's, less the 0.17 eV that the coupling takes from r²SCAN's gap in this cell.", "The structure is the supercell's average, in Y2O3's symmetry, and the atoms lie up to 0.06 Å from its sites. A learned potential took the relaxation's first steps, and DFT finished it.", "Another structure of this formula, one built by analogy with a form of Gd₅Y₃O₁₂, in space group I2_12_12_1, lies 1 meV per atom below the crystal, which counts as a tie, and has nearly the same volume."]}, "run_times": {"this_property": ["The learned potential PET-MAD, first guess at the structure, which DFT may not use, 2 runs (40 atoms): 11 to 13 s each on 4 vCPUs.", "r²SCAN single point, 5 runs (40 atoms): from 15 s (4×4×4 k-mesh) to 1.7 min (3×3×3 k-mesh, spin-polarised) on 4 vCPUs, summing to 4.0 min.", "r²SCAN single point (40 atoms, 5×5×5 k-mesh): 18 s on 16 vCPUs (AMD EPYC).", "r²SCAN relaxation, 3 runs: from 12 s (40 atoms, 3×3×3 k-mesh, 4 steps) to 15 min (120 atoms, 2×2×2 k-mesh, 4 steps) on 16 vCPUs (AMD EPYC), summing to 17 min.", "r²SCAN single point with band energies, 2 runs (40 atoms, 3×3×3 k-mesh): 2 s (bands at 12 k-points) and 3 s (bands at 26 k-points) on one H100 GPU.", "r²SCAN single point with band energies, 2 runs: 30 s (40 atoms, 3×3×3 k-mesh, bands at 25 k-points) and 12 min (120 atoms, 1 k-point, bands at 14 k-points) on 16 vCPUs (AMD EPYC).", "r²SCAN single point with band energies, 3 runs (40 atoms): from 17 s (3 k-points, bands at 3 k-points) to 47 s (3×3×3 k-mesh, bands at 2 k-points) on 4 vCPUs (Intel Xeon), summing to 92 s.", "The learned potential PET-MAD, relaxations of the shaken end members, with the choice of their supercell (120 atoms): 38 s on 4 vCPUs (Intel Xeon).", "HSE06 single point with band energies, 3 runs (40 atoms, bands at 3 k-points): from 2.7 min to 4.3 min (both of those: 3 k-points) on 16 vCPUs, summing to 9.9 min.", "HSE06 single point with band energies (40 atoms, 3×3×3 k-mesh, bands at 3 k-points): 1.9 min on 32 vCPUs (AMD EPYC).", "icet and the learned potential PET-MAD, search for a special quasirandom structure, and its relaxation to start DFT from (120 atoms): 72 s on 4 vCPUs (Intel Xeon).", "r²SCAN+SOC single point with band energies, 3 runs: from 1.8 min (40 atoms, 3 k-points, bands at 3 k-points) to 65 min (120 atoms, 1 k-point, bands at 2 k-points) on 16 vCPUs, summing to 69 min.", "HSE06 single point with unfolded bands (120 atoms, 1 k-point, bands at 3 k-points): 55 min on 32 vCPUs (Intel Xeon).", "Together these used 60 vCPU-hours and 5 s of an H100.", "Its runs, timed or not, include those on its pure end members."]}}